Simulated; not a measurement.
{"fragment": "Zr(CH3)Cp2Cl", "formula": "ZrC11H13Cl", "abbreviations": {"Cp": "cyclopentadienyl, C5H5"}, "face": "D0₂₃-ZrAl₃(110)", "about": "Part of a network of reactions for the thermal atomic layer deposition of ZrAl3 on itself. The slab was cut from the crystal at rev-vdW-DF2's lattice (a = 4.007, c = 17.296 Å), and is 8.6 Å thick, with its lowest 57% of atoms held and Al outermost. In rev-vdW-DF2 it had the lowest surface energy of 26 endings of 5 low-index faces that aren't polar, each in its smallest cell, at chemical potentials midway between those of the film's equilibria with its two neighbouring solids. In rev-vdW-DF2's tests of this slab with Cl, CO and an adatom, a finer k-mesh than the energies' moved an energy of adsorption by up to 0.03 eV (1.9%), a wider cell (where the site was the same) by 0.01 eV (0.7%), and more held layers by 0.05 eV (3.6%), where the percentages are of those energies' mean size. The film is taken to be this form of the crystal, though it may grow in another, or be amorphous.", "method": "Plane-wave PAW DFT. rev-vdW-DF2 made the structures and vibrations, from starts that learned potentials proposed, and r²SCAN+rVV10, optB88-vdW and RPBE are single points on those structures. optB88-vdW is close kin to rev-vdW-DF2, so their agreement shows little, and RPBE has no dispersion, so it binds large fragments too weakly. A star marks what is adsorbed. Each fragment is alone in its cell on a clean face, where a film that grows is crowded and rough. Energies are electronic, with no zero-point energy unless they say so. The slab is Al110Zr30, with its lowest 80 atoms held, in a cell of 2.45 nm² by 27.5 Å, with a dipole correction. Its k-mesh is 2×2 shifted for structures and 2×2 shifted for energies, which are extrapolated from a Gaussian smearing of 0.2 eV. Each energy had a search for lower electronic states. rev-vdW-DF2's also tested for a magnet, and the other methods have spin only where it found one. Free molecules and solids were relaxed in rev-vdW-DF2 too, in cells and meshes of their own, and each method has one cutoff for them and the slab. Atoms count as bonded within 1.22 times the sum of their covalent radii plus 0.1 Å, and hollows of different stacking aren't told apart. Wavenumbers are with the slab held still, so by the reduced mass the stretch of a bond to one of its atoms is too low, by up to about half where that atom is much the lighter.", "search": "The learned potential PET-MAD relaxed 112 starts, which were made by docking it at random sites. It then tried 96 changes to the lowest. Another learned potential relaxed 144 more starts. DFT relaxed 4 of the proposed structures.", "known_errors": ["Against 9 binding energies of H, O and small molecules on Ru, Rh and Ir, derived from measurements, the mean absolute error was 0.33 eV (29% of the mean size) in rev-vdW-DF2, 0.49 (43%) in r²SCAN+rVV10, 0.33 (29%) in optB88-vdW and 0.29 (25%) in RPBE. In rev-vdW-DF2, all of them were too strong. RPBE's error is mostly that of NH₃ and two alkanes, which it binds too weakly or not at all. In rev-vdW-DF2, 7 differences between them of over 0.2 eV (0.61 on average) were 25% off, and 100% had the right sign. So rev-vdW-DF2 missed our pass mark (0.2 eV and 25%, with differences under 50% off and 85% right in sign). Trends between faces are barely tested. No measured case had a halogen, a precursor or a large ligand, or was on Mo or a compound.", "In all 26 whole reactions that were checked against tabulated enthalpies (of metal halides, carbonyls and RuO₄), all four methods put the way from the gaseous precursor to the film too far uphill, by a mean 1.6 to 1.9 eV a molecule (47% to 57% of the mean size). Their spread doesn't show this error, and how it's shared among the steps is unknown.", "A random 75 early fragments were searched again, about three times as hard and from another seed. In rev-vdW-DF2 that found a state over 0.1 eV lower (3% of a mean formation energy) in 6 of them, by at most 0.8 eV. The larger ones among them had had about 50 to 65 starts on PET-MAD, where later ones have 112."], "first_starts_that_became_something_else_on_PET-MAD": {"ZrCp2Cl* + CH3*": 3, "Zr(CH3)Cp2* + Cl*": 3, "Zr(CH3)CpCl* + (Cp)*": 1, "Zr(cyclo[CCHCHCHCH])(CH3)CpCl* + H*": 1}, "formation_energy_eV": {"reaction": "Zr(solid) + 11 CH4(g) + HCl(g) → Zr(CH3)Cp2Cl* + 16 H2(g)", "rev-vdW-DF2": 7.76, "r²SCAN+rVV10": 8.86, "optB88-vdW": 7.44, "RPBE": 10.45, "range": "3.01 eV, 35% of their mean size (1.42 eV without RPBE)", "signs": "agree"}, "in_rev-vdW-DF2": {"bonded": "Cl to 1 Al", "bonds_to_the_slab_Å": {"Cl26–Al(s)": [2.5]}, "own_bonds_Å": {"Zr1–C2": 2.27, "Zr1–C6": 2.53, "Zr1–C8": 2.5, "C6–C8": 1.42, "Zr1–C10": 2.5, "C8–C10": 1.43, "Zr1–C12": 2.53, "C10–C12": 1.42, "Zr1–C14": 2.53, "C6–C14": 1.42, "C12–C14": 1.42, "Zr1–C16": 2.53, "Zr1–C18": 2.5, "C16–C18": 1.42, "Zr1–C20": 2.51, "C18–C20": 1.42, "Zr1–C22": 2.53, "C20–C22": 1.42, "Zr1–C24": 2.53, "C16–C24": 1.42, "C22–C24": 1.42, "Zr1–Cl26": 2.53}, "bader_charge_e": -0.16, "bader_charges_e": {"Zr1": 2.0, "C2": -0.42, "C6": -0.15, "C8": -0.17, "C10": -0.16, "C12": -0.12, "C14": -0.14, "C16": -0.12, "C18": -0.16, "C20": -0.16, "C22": -0.15, "C24": -0.14, "Cl26": -0.77}, "work_function_eV": {"clean": 4.21, "with_it": 3.69}, "largest_move_of_a_slab_atom_Å": 0.1, "wavenumbers_cm-1": "20 28 29 33 47 52 58 78 118 123 145 165 215 239 246 251 259 290 303 321 345 442 516 595 599 602 606 650 794 797 798 805 808 814 829 830 831 836 887 896 897 899 1001 1004 1005 1008 1043 1049 1052 1057 1124 1125 1129 1244 1245 1357 1358 1361 1364 1394 1399 1424 1425 1427 1427 2916 2995 3002 3097 3099 3116 3119 3134 3136 3140 3145 3160 3161", "poses_and_their_eV_above_it_on_the_structures_mesh": [["Cl to 1 Al", 0.0], ["C to 1 Al; Cl to 1 Al", 0.25]], "structure_Å": "Zr1 0.00 0.00 4.11; C2 1.10 -0.70 5.97; H3 2.14 -0.34 5.91; H4 0.69 -0.37 6.94; H5 1.11 -1.80 5.97; C6 0.86 2.07 2.94; H7 1.23 1.96 1.92; C8 -0.48 2.33 3.32; H9 -1.31 2.50 2.63; C10 -0.53 2.36 4.74; H11 -1.42 2.56 5.35; C12 0.78 2.12 5.24; H13 1.07 2.09 6.28; C14 1.63 1.94 4.12; H15 2.70 1.70 4.17; C16 -1.68 -1.41 5.36; H17 -1.50 -1.64 6.41; C18 -2.37 -0.27 4.87; H19 -2.83 0.51 5.47; C20 -2.39 -0.36 3.44; H21 -2.86 0.34 2.76; C22 -1.72 -1.55 3.07; H23 -1.54 -1.89 2.05; C24 -1.27 -2.19 4.25; H25 -0.68 -3.11 4.29; Cl26 1.62 -1.20 2.58; Al(s) 1.45 -0.99 0.09"}, "run_times": ["a search for a fragment's poses with the learned potential PET-MAD (166 atoms): 1,414 s on 16 vCPUs (Intel Xeon).", "relaxations with a learned potential, and not DFT (166 atoms): 23 s on one shared H100.", "rev-vdW-DF2 relaxation of a slab, 5 runs (140 to 166 atoms): 65 to 6,584 s each on 16 vCPUs (AMD EPYC, Intel Xeon).", "rev-vdW-DF2 single point on a slab, with a search for lower electronic states, 3 runs (140 to 166 atoms): 54 to 376 s each on 16 vCPUs (AMD EPYC).", "r²SCAN+rVV10 single point on a slab, with a search for lower electronic states, 2 runs (140 to 166 atoms): 253 to 318 s each on 16 vCPUs (Intel Xeon).", "optB88-vdW single point on a slab, with a search for lower electronic states, 2 runs (140 to 166 atoms): 66 to 87 s each on 16 vCPUs (AMD EPYC, Intel Xeon).", "RPBE single point on a slab, with a search for lower electronic states, 2 runs (140 to 166 atoms): 33 to 54 s each on 16 vCPUs (AMD EPYC).", "rev-vdW-DF2 force constants of an adsorbate by finite differences in the DFT code, 5 runs (166 atoms): 976 to 1,375 s each on 16 vCPUs (AMD EPYC, Intel Xeon)."]}